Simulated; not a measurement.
{"formula": "YTaO4", "space_group": "P2/c", "property": "point defect", "of": {"defect": "O vacancy", "site": ["O", "4g", 0.2683, 0.4367, 0.9925]}, "method": {"name": "r²SCAN supercell at one k-point, searched from several starting structures in PBEsol, corrected for its size, and set against HSE06's band edges", "program": "VASP 6.6.1, with our DFT code for the band edges and the permittivity, and pydefect 0.10.1 for the correction", "known_error": "Seven anion vacancies' levels were 0.6 eV from measured ones on average; formation energies were 0.5 eV off for Schottky and Frenkel pairs, nearly all in halides, and a like calculation of neutral oxygen vacancies was 0.8 eV off."}, "notes": ["Charges from +2 to −2 were calculated, in a supercell of 72 atoms whose images lie 9.5 Å apart. There, at one mean-value k-point, away from Γ, VASP relaxed twelve defect structures with PBEsol, and then, with r²SCAN, the best at each charge that the defect held. A relaxation stops, often at its first step in the second functional, once it is predicted to gain under 4 meV more in the first or 8 meV in the second, and that gain is counted. One that runs out of steps may have up to 50 meV left. The size correction (after Kumagai and Oba) uses a static permittivity of 13 to 21 by axis. Of two sites it is on the one that is lowest at a charge of +2, by 0.22 eV in PBEsol. Its other charges were started only there, and on another site its levels may differ.", "The remaining notes are on the crystal's structure and ground state.", "In a wide-gap oxide of Ti, V, Nb, Ta, Mo or W, the gap in r²SCAN is typically 0 to 15% below the measured edge of absorption, by our tests."], "values": {"host_band_gap_eV": 5.67, "stable_charges": [2, 1, 0, -1, -2], "transition_levels": [{"charges": "+2/+1", "above_valence_band_eV": 3.68, "below_conduction_band_eV": 1.99}, {"charges": "+1/0", "above_valence_band_eV": 3.76, "below_conduction_band_eV": 1.92}, {"charges": "0/-1", "above_valence_band_eV": 4.94, "below_conduction_band_eV": 0.74}, {"charges": "-1/-2", "above_valence_band_eV": 5.29, "below_conduction_band_eV": 0.39}], "formation_energy_with_fermi_level_at_valence_band_top_eV": {"+2": -5.79, "+1": -2.11, "0": 1.65, "-1": 6.59, "-2": 11.87}, "formation_energy_with_fermi_level_in_mid_gap_eV": -0.12, "growth_for_these_energies": {"favours_the_defect": "most", "chemical_potentials_from_elements_at_0_K_eV": {"O": -4.65}, "in_equilibrium_with": ["elemental Ta", "solid Y₃TaO₇ from the Materials Project"]}, "opposite_growth": {"chemical_potentials_from_elements_at_0_K_eV": {"O": -1.1}, "in_equilibrium_with": ["O₂ gas at 1000 K and 1 bar"], "adds_to_formation_energy_eV": 3.55}, "unpaired_electrons": {"+2": 0, "+1": 1, "0": 0, "-1": 1, "-2": 0}, "capture_of_a_carrier": {"charge_before": 1, "captures": "hole", "zero_phonon_line_eV": 3.68, "relaxation_energy_eV": 1.54, "mean_phonon_energy_meV": 43, "huang_rhys_factor": 35.8, "classical_barrier_to_nonradiative_capture_eV": 0.74, "emission_peak_if_radiative_eV": 2.14, "emission_width_at_300_K_eV": 0.73}}, "structure": {"cell": {"a": 5.115, "b": 5.459, "c": 5.305, "beta": 96.46}, "sites": [["Y", "2e", 0, 0.234, 0.25], ["Ta", "2f", 0.5, 0.6947, 0.25], ["O", "4g", 0.2512, 0.0841, 0.5994], ["O", "4g", 0.2683, 0.4367, 0.9925]], "relaxed_in": "r²SCAN", "starting_structure": "a measured one from the Crystallography Open Database"}, "ground_state": {"method": "r²SCAN", "program": "our DFT code", "energy_above_hull_meV_per_atom": 0, "magnetic_order": "none"}, "notes_on_the_results": {"notes": ["Aligned by the mean electrostatic potential, HSE06's valence-band top lies 0.73 eV below r²SCAN's, and its conduction-band bottom 0.38 eV above r²SCAN's, whose gap is 4.56 eV with the supercell's settings. These values leave out spin–orbit coupling, which narrows the ground state's gap by 0.03 eV. Unless it is said below, a deep level stays put while those edges move, so its depth changes by that edge's shift.", "At a charge of +2, its 2 nearest Ta (at first 1.98 to 2.21 Å away) move by 0.1 to 0.5 Å outwards, and its nearest Y (at first 2.32 Å away) moves about 0.15 Å outwards. At a charge of +1, with one unpaired electron and 50% of the atoms' spin on one Ta, its 2 nearest Ta (at first 1.98 to 2.21 Å away) move about 0.1 Å outwards, and its nearest Y (at first 2.32 Å away) moves about 0.1 Å outwards. At a charge of 0, its 2 nearest Ta (at first 1.98 to 2.21 Å away) move about 0.05 Å inwards, and its nearest Y (at first 2.32 Å away) moves by under 0.05 Å on average. At a charge of −1, with one unpaired electron and 62% of the atoms' spin on two Ta, its 2 nearest Ta (at first 1.98 to 2.21 Å away) move about 0.15 Å inwards, and its nearest Y (at first 2.32 Å away) moves by under 0.05 Å on average. At a charge of −2, its 2 nearest Ta (at first 1.98 to 2.21 Å away) move about 0.2 Å inwards, and its nearest Y (at first 2.32 Å away) moves about 0.05 Å inwards.", "At a charge of +1 the defect can capture a hole from the valence-band top, which frees 3.68 eV. The atoms then move, by 6.5 amu^½ Å in mass-weighted distance, and give 1.54 eV to phonons, so the emission peaks at 2.14 eV. Of that relaxation, 0.34 eV is the correction for the cell's size, mostly for the ions' polarisation beyond it. The motion and its forces are only those within the cell. By the forces that set off that motion, the phonons' mean energy is 43 meV, and so the Huang–Rhys factor is 36. That makes the band 0.61 eV wide at half its height in the cold, and 0.73 eV at 300 K. The two states' parabolas cross 0.74 eV up, which is the classical barrier to capture without light. Any error in HSE06's gap passes into these energies. Stiff modes rule the phonons' mean energy, so the Huang–Rhys factor is a lower bound. The hole is taken from its band's edge, though by this method it first traps itself in this crystal, by 0.50 eV, which would lower the zero-phonon line by as much. In our tests in GaN, this method's emission peaks were 0.15 to 0.9 eV too low.", "O₂ is taken as no richer than at 1000 K and 1 bar, and all else is at 0 K. With the Fermi level less than 2.90 eV above the valence-band top its energy is below zero, so it would form until it had pushed the Fermi level back.", "By this method, the last electron at a charge of −2 is bound hardly more deeply, if at all, than one that traps itself in the perfect crystal, which gains 0.49 eV with its self-interaction avoided. So it may belong or pass to the host, and that charge may not be stable. The charge +1 is stable by only 0.04 eV, which is within this method's error, so it may not be stable at all. In such a compound of Ta, HSE06's gap may be too wide as well as too narrow, and the levels' depths err with it. The edges' error also passes into the formation energies of charged states, and of those with a shallow or localised carrier."]}, "run_times": {"this_property": ["Our DFT code, r²SCAN single point (12 atoms, 72 k-points): 7 s on 4 vCPUs (AMD EPYC).", "Our DFT code, HSE06 single point with band energies (12 atoms, 40 k-points, bands at 4 k-points): 84 s on 16 vCPUs (Intel Xeon).", "Our DFT code, r²SCAN single point with band energies (12 atoms, 126 k-points, bands at 4 k-points): 8 s on 4 vCPUs (AMD EPYC).", "Our DFT code, r²SCAN DFPT Γ-point phonons, permittivity and Born charges with their ground state (12 atoms, 72 k-points, further k-points of its own for the field's response): 16 s on 16 vCPUs (AMD EPYC).", "pydefect, finite-size charge corrections, 15 runs: 2 to 3 s each on 4 vCPUs, summing to 36 s.", "Its runs, timed or not, include those on the perfect crystal, and any on an element, but not those behind its hull of competing phases."]}}